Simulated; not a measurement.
{"formula": "CaAl2P2", "space_group": "P6_3/mmc", "property": "phonon spectrum", "method": {"name": "harmonic phonons by finite displacements in r²SCAN", "program": "The DFT code for the forces and phonopy 4.13 for the interpolation, with our own scripts for the force constants and sums", "known_error": "In our tests of r²SCAN on insulators without moments, the highest optical frequency at Γ, without any longitudinal shift, was typically 1.3% from the measured one (91 crystals) and the entropy at 298 K 1.2% (62), with nine in ten within about 6 and 4%, but one soft polar mode was 30% too low."}, "notes": ["The force constants are from frozen waves at 4 distinct wavevectors, on a superlattice that is at least 7 Å across.", "The LO–TO splitting is from Born charges and ε∞ found by perturbation theory with r²SCAN.", "On a superlattice under 10 Å across the displacements may be off by 5% or more, since it has few of the long waves on which they rest.", "The sums over the modes are given whether or not the crystal survives to each temperature, and leave out anharmonicity and thermal expansion.", "An instability between the calculated wavevectors could be missed, as could a weak one to a uniform strain.", "The Debye temperature is that of a Debye spectrum with the same mean frequency, and can lie far from the usual one, which rests on the sound waves.", "The dispersion's lines are in the reciprocal axes of the conventional cell, and run from Γ up to the wave that doubles the primitive cell. A point with * is interpolated, which is least sure for the lowest branches, and can make a real mode imaginary. At ζ = 0 the longitudinal modes have their shift for that direction. On a superlattice under 10 Å across, a low mode with * can be off by half or more, as one was in our test of HfVGe."], "structure": {"cell": {"a": 3.833, "c": 16.77}, "sites": [["Ca", "2a", 0, 0, 0], ["Al", "4f", "1/3", "2/3", 0.1729], ["P", "4f", "1/3", "2/3", 0.6132]], "relaxed_in": "r²SCAN", "starting_structure": "a calculated one, made by putting other elements into a structure from the Materials Project or the Crystallography Open Database and relaxing it with the learned potential PET-OMat"}, "values": {"has_imaginary_modes": false, "highest_frequency_cm-1": 450, "optical_frequencies_at_gamma_cm-1": [69, 69, 97, 97, 125, 125, 144, 148, 170, 170, 176, 176, 242, 249, 311, 328, 357, 357, 359, 359, 361, 361, 362, 362, 363, 449, 450], "frequencies_at_zone_boundary_cm-1": {"A": [42, 42, 42, 42, 75, 75, 114, 114, 114, 114, 173, 173, 173, 173, 207, 207, 300, 300, 358, 358, 358, 358, 362, 362, 362, 362, 364, 364, 450, 450], "M": [119, 126, 130, 139, 142, 167, 168, 173, 173, 179, 180, 188, 188, 231, 251, 271, 296, 306, 341, 344, 345, 347, 349, 352, 354, 354, 355, 360, 429, 429], "L": [125, 125, 128, 128, 158, 158, 165, 165, 178, 178, 185, 185, 209, 209, 265, 265, 300, 300, 343, 343, 345, 345, 351, 351, 354, 354, 358, 358, 429, 429]}, "dispersion_cm-1": {"(ζ, 0, 0)": {"ζ = 0": [0, 0, 0, 69, 69, 97, 97, 125, 125, 144, 148, 170, 176, 176, 177, 242, 249, 311, 328, 357, 357, 359, 359, 361, 363, 363, 363, 424, 449, 450], "ζ = 1/4*": [93, 95, 112, 120, 121, 127, 145, 166, 170, 174, 177, 183, 207, 210, 218, 237, 249, 260, 314, 322, 350, 355, 355, 358, 370, 372, 386, 398, 437, 440], "ζ = 1/2": [119, 126, 130, 139, 142, 167, 168, 173, 173, 179, 180, 188, 188, 231, 251, 271, 296, 306, 341, 344, 345, 347, 349, 352, 354, 354, 355, 360, 429, 429]}, "(ζ, ζ, 0)": {"ζ = 0": [0, 0, 0, 69, 69, 97, 97, 125, 125, 144, 148, 170, 176, 176, 177, 242, 249, 311, 328, 357, 357, 359, 359, 361, 363, 363, 363, 424, 449, 450], "ζ = 1/3*": [128, 128, 146, 151, 162, 162, 169, 169, 207, 208, 216, 216, 235, 240, 244, 244, 286, 286, 323, 323, 333, 333, 343, 343, 360, 365, 366, 369, 422, 422], "ζ = 1/2": [119, 126, 130, 139, 142, 167, 168, 173, 173, 179, 180, 188, 188, 231, 251, 271, 296, 306, 341, 344, 345, 347, 349, 352, 354, 354, 355, 360, 429, 429]}, "(0, 0, ζ)": {"ζ = 0": [0, 0, 0, 69, 69, 97, 97, 125, 125, 144, 148, 170, 170, 176, 176, 242, 282, 311, 357, 357, 359, 359, 361, 361, 363, 363, 363, 365, 449, 450], "ζ = 1/4*": [22, 22, 38, 60, 60, 104, 104, 111, 122, 122, 171, 171, 175, 175, 178, 231, 289, 308, 358, 358, 359, 359, 362, 362, 362, 362, 363, 364, 449, 450], "ζ = 1/2": [42, 42, 42, 42, 75, 75, 114, 114, 114, 114, 173, 173, 173, 173, 207, 207, 300, 300, 358, 358, 358, 358, 362, 362, 362, 362, 364, 364, 450, 450]}}, "density_of_states": {"bin_width_cm-1": 25, "percent_of_modes": [0, 0, 1, 2, 6, 9, 12, 10, 6, 5, 5, 3, 4, 7, 19, 3, 1, 6]}, "mean_frequency_cm-1": 255, "mean_frequency_by_element_cm-1": {"Ca": 182, "Al": 277, "P": 270}, "debye_temperature_of_the_mean_frequency_K": 490, "widest_gap_cm-1": 0, "zero_point_energy_meV_per_atom": 47.5, "vibrational_free_energy_meV_per_atom": {"50 K": 47, "100 K": 46, "200 K": 35, "298 K": 14, "600 K": -88, "1000 K": -282}, "vibrational_entropy_J_per_K_mol_atoms": {"50 K": 1.1, "100 K": 5.5, "200 K": 15.7, "298 K": 23.8, "600 K": 40.0, "1000 K": 52.4}, "isochoric_heat_capacity_J_per_K_mol_atoms": {"50 K": 3.1, "100 K": 10.3, "200 K": 18.7, "298 K": 21.7, "600 K": 24.1, "1000 K": 24.6}, "isochoric_specific_heat_at_298_K_J_per_g_K": 0.696, "mean_on_site_force_constant_N_per_m": {"Ca": 85, "Al": 141, "P": 150}, "rms_displacement_along_one_axis_at_298_K_Å": {"Ca": 0.089, "Al": 0.087, "P": 0.082}, "rms_displacement_along_one_axis_at_0_K_Å": {"Ca": 0.051, "Al": 0.053, "P": 0.05}, "rms_displacement_by_axis_at_298_K_Å": {"Ca": {"c": 0.093, "perpendicular to c": 0.087}, "Al": {"c": 0.083, "perpendicular to c": 0.089}, "P": {"c": 0.089, "perpendicular to c": 0.079}}}, "ground_state": {"method": "r²SCAN", "program": "dft", "energy_above_hull_meV_per_atom": 25, "magnetic_order": "none"}, "notes_on_the_results": {"notes": ["The optical frequencies at Γ are without the shift of the longitudinal modes, which takes none above the highest.", "The zone's boundary is listed only where a wave doubles the cell. The softest mode there has 39% of its kinetic energy on P, 34% on Al and 27% on Ca, and moves the atoms mostly perpendicular to c.", "The spectrum has no gap wider than 6 cm⁻¹.", "The remaining notes are on the crystal's structure and ground state.", "At its size, the gap in r²SCAN is typically 20 to 40% too narrow, by our tests, and can be under half the real one."]}, "run_times": {"this_property": ["r²SCAN single point (10 atoms, 576 k-points): 20 s on 4 vCPUs (AMD EPYC).", "r²SCAN single point, 20 runs: from 18 s (10 atoms, 576 k-points) to 43 s (20 atoms, 288 k-points) on 16 vCPUs (AMD EPYC), summing to 11 min.", "r²SCAN DFPT permittivity and Born charges with their ground state (10 atoms, 98 k-points, 300-point k-mesh for the density and further k-points of its own for the field's response): 19 s on 16 vCPUs (AMD EPYC).", "phonopy, phonon spectrum and thermal properties from given force constants (10 atoms): 2 s on 4 vCPUs (AMD EPYC).", "phonopy, phonon density of states from given force constants (10 atoms): 2 s on 4 vCPUs (AMD EPYC).", "phonopy, phonon dispersion from given force constants (10 atoms): 2 s on 4 vCPUs (AMD EPYC).", "Together these used 2.9 vCPU-hours."]}}